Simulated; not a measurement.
{"formula": "Zr3InN", "space_group": "R-3c", "property": "Bader charges", "method": {"name": "r²SCAN, with Bader's analysis of the density", "program": "our DFT code", "known_error": "In our tests on over 100 crystals, our DFT code's and VASP's mean charges of an element differed by 0.01 e in the median, and by about 0.3 e at most, in perchlorates, where our DFT code's match a calculation with all the electrons."}, "notes": ["A Bader charge is not an oxidation state: in a salt it's usually smaller, and in an alloy it also counts how the atoms share the space.", "Our own script averages the atoms' charges, and gives any maximum of the density on a bond between two like atoms of a non-metal or metalloid to those atoms.", "Electrons between the atoms, as in an electride, count as an atom's unless the density has a maximum there."], "structure": {"cell": {"a": 6.461, "c": 15.208}, "sites": [["Zr", "18e", 0.4722, 0, 0.25], ["In", "6a", 0, 0, 0.25], ["N", "6b", 0, 0, 0]], "relaxed_in": "r²SCAN", "starting_structure": "a calculated one from the Alexandria database"}, "values": {"mean_charges_e": {"Zr": 1.18, "In": -1.5, "N": -2.04}, "mean_basin_volumes_Å3": {"Zr": 16.7, "In": 29.1, "N": 12.5}}, "ground_state": {"method": "r²SCAN", "program": "our DFT code", "energy_above_hull_meV_per_atom": 93, "magnetic_order": "none"}, "notes_on_the_results": {"notes": ["The remaining notes are on the crystal's structure and ground state.", "The crystal lies 93 meV per atom above another structure of this formula, one built by analogy with a form of Zr₃AlN, in space group Cmcm."]}, "run_times": {"this_property": ["Our DFT code, r²SCAN single point with Bader charges (10 atoms, 8×8×8 k-mesh): 30 s on 4 vCPUs (Intel Xeon)."]}}